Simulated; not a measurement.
{"formula": "Ba2TiOF6", "space_group": "Cc", "property": "point defect", "of": {"defect": "Tm on Ba's site", "site": ["Ba", "4a", 0.2027, 0.3265, 0.655]}, "method": {"name": "r²SCAN supercell at one k-point, searched from several starting structures in PBEsol, corrected for its size, and set against HSE06's band edges, with the 4f electrons of Tm held in the core, as many as Tm³⁺ has", "program": "VASP 6.6.1, with our DFT code for the band edges and the permittivity, and pydefect 0.10.1 for the correction", "known_error": "This sort of defect wasn't checked systematically, but donors' levels deeper than 0.1 eV were 0.4 eV from measured ones on average, and anion vacancies' 0.6 eV; any level at which the 4f shell of Tm gains or loses an electron is missing, and so is any charge that needs one; formation energies were 0.5 eV off for Schottky and Frenkel pairs, nearly all in halides, and a like calculation of neutral oxygen vacancies was 0.8 eV off."}, "notes": ["Charges from +1 to −1 were calculated, in a supercell of 80 atoms whose images lie 11.4 Å apart. There, at one mean-value k-point, away from Γ, VASP relaxed eleven defect structures with PBEsol, and then, with r²SCAN, the best at each charge that the defect held. A relaxation stops, often at its first step in the second functional, once it is predicted to gain under 4 meV more in the first or 8 meV in the second, and that gain is counted. One that runs out of steps may have up to 50 meV left. The size correction (after Kumagai and Oba) uses a static permittivity of 10.6 to 13.0 by axis. Of two sites it is on the one that is lowest at a charge of +1, by 0.36 eV in PBEsol. Its other charges were started only there, and on another site its levels may differ.", "Only the nearest neighbours are listed, so longer bonds may be left out.", "The remaining notes are on the crystal's structure and ground state.", "In a wide-gap oxide of Ti, V, Nb, Ta, Mo or W, the gap in r²SCAN is typically 0 to 15% below the measured edge of absorption, by our tests."], "caution": "Some of these results are doubtful; see the notes after them.", "structure": {"cell": {"a": 11.411, "b": 9.306, "c": 7.224, "beta": 126.73}, "sites": [["Ba", "4a", 0, 0.1203, 0], ["Ba", "4a", 0.2027, 0.3265, 0.655], ["Ti", "4a", 0.3767, 0.0063, 0.569], ["O", "4a", 0.3723, 0.0632, 0.7934], ["F", "4a", 0.0018, 0.1456, 0.3719], ["F", "4a", 0.0584, 0.4053, 0.1771], ["F", "4a", 0.1872, 0.0863, 0.8903], ["F", "4a", 0.2814, 0.1823, 0.3906], ["F", "4a", 0.3165, 0.4585, 0.0477], ["F", "4a", 0.4769, 0.1687, 0.209]], "relaxed_in": "r²SCAN", "starting_structure": "a measured one from the Crystallography Open Database"}, "values": {"stable_charges": null, "transition_levels": null, "formation_energy_with_fermi_level_at_valence_band_top_eV": null, "formation_energy_with_fermi_level_in_mid_gap_eV": null}, "ground_state": {"method": "r²SCAN", "program": "our DFT code", "energy_above_hull_meV_per_atom": 7, "magnetic_order": "none"}, "notes_on_the_results": {"notes": ["The band edges are HSE06's, by our DFT code, 5.9 eV apart. Aligned by the mean electrostatic potential, HSE06's valence-band top lies 0.86 eV below r²SCAN's, and its conduction-band bottom 0.58 eV above r²SCAN's, whose gap is 4.42 eV with the supercell's settings. Unless it is said below, a deep level stays put while those edges move, so its depth changes by that edge's shift.", "The defect's levels aren't settled, since at a charge of 0 and −1 a run didn't finish or didn't settle.", "The study goes on without counting those runs of the defect, so none of the numbers below is settled. That leaves no calculated state at a charge of −1, though one there may be stable. It may lie far lower, so any formation energy below may be far too high, and any charge beyond those that were calculated is a guess. As the Fermi level rises through the gap, the defect's charge goes from +1 to 0. (+1/0) lies 4.08 eV above the valence-band top and 1.78 eV below the conduction-band bottom: its electron traps itself on a single Ti (one with 4 F and 2 O neighbours). That comes from the closed shell's own orbital, counted from the band edge, which avoids the self-interaction that spreads such a carrier. This level moves with that edge, so HSE06's shift is no part of its depth.", "At a charge of +1, it has 6 F at 2.12 to 2.48 Å and 1 O at 2.27 Å, where Ba had 9 F at 2.58 to 3.05 Å and 2 O at 2.90 to 3.21 Å (of which 1 O is now 3.90 Å away and 3 F are now 3.30 to 3.69 Å away), and lies 0.7 Å off the site. At a charge of 0 the defect has the trapped electron. 90% of its orbital is on one Ti. The Ti's 2 bonds to O, of 1.80 to 1.97 Å, lengthen by 0.07 Å, and its 4 bonds to F, of 1.87 to 2.03 Å, lengthen by 0.09 Å.", "Formation energy, not settled: −0.85 eV with the Fermi level in mid-gap (−3.79 eV at the valence-band top and 0.30 eV at the conduction-band bottom), under the conditions of growth that favour the defect most, with chemical potentials, counted from the elements at 0 K, of −4.73 eV for Tm and −3.35 eV for Ba, in equilibrium with solid BaF₂ from the Materials Project, solid BaTiOF₄ from the Materials Project, solid Ti₂O₃ from the Materials Project, solid BaTiF₅ from our own calculations and solid Ba₄Tm₃F₁₇ (structure by analogy). Where the energy is below zero, the defect would form until it had moved the Fermi level. These energies put the crystal 7 meV per atom above its competing phases of other formulas, which is within the functional's error, so it is taken as level with them, which narrows the chemical potentials' range or fixes them.", "At a charge of 0 the defect can capture a hole from the valence-band top, which frees 4.08 eV. Its luminescence isn't settled, since its levels aren't, so these numbers are only for information. The atoms then move, by 2.6 amu^½ Å in mass-weighted distance, and give 1.25 eV to phonons, so the emission peaks at 2.83 eV. Of that relaxation, 0.46 eV is the correction for the cell's size, mostly for the ions' polarisation beyond it. The motion and its forces are only those within the cell. By the forces that set off that motion, the phonons' mean energy is 71 meV, and so the Huang–Rhys factor is 18. That makes the band 0.70 eV wide at half its height in the cold, and 0.75 eV at 300 K. The two states' parabolas cross 1.6 eV up, which is the classical barrier to capture without light. Any error in HSE06's gap passes into these energies.", "At a charge of 0 and −1 at least one starting structure didn't settle, or rearranged the whole cell, and is left out. The 4f electrons of Tm are held in the core, so any band edge, level or trapping that they would bring is left out. At a charge of −1 the extra electrons spread widely from each of the search's usual starting structures that settled in PBEsol, whose conduction band lies too low. A DX centre isn't ruled out."]}, "run_times": {"this_property": ["Our DFT code, r²SCAN single point (20 atoms, 32 k-points): 17 s on 4 vCPUs (AMD EPYC).", "Our DFT code, HSE06 single point with band energies (20 atoms, 18 k-points, bands at 2 k-points): 73 s on 16 vCPUs (AMD EPYC).", "Our DFT code, r²SCAN single point with band energies (20 atoms, 60 k-points, bands at 4 k-points): 47 s on 4 vCPUs (AMD EPYC).", "Our DFT code, r²SCAN DFPT Γ-point phonons, permittivity and Born charges with their ground state (20 atoms, 32 k-points, further k-points of its own for the field's response): 53 s on 16 vCPUs (AMD EPYC).", "pydefect, finite-size charge corrections, 14 runs: 2 to 3 s each on 4 vCPUs (AMD EPYC), summing to 32 s.", "Its runs, timed or not, include those on the perfect crystal, and any on an element, but not those behind its hull of competing phases."]}}